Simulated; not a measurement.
{"formula": "SrScH5", "space_group": "C2/c", "property": "spin–orbit splittings at the band edges", "method": {"name": "r²SCAN with spin–orbit coupling", "program": "dft", "known_error": "In our tests on 11 semiconductors with no atom heavier than tellurium, r²SCAN's split-off energies were typically 5% under the measured ones (in Carrier and Wei, arXiv:cond-mat/0403409), while its gaps are usually too narrow, and its spin splittings have had only one test against measurement (Sakano et al., arXiv:1205.3005)."}, "notes": ["The bands, and so the gap, were made self-consistent with spin–orbit coupling, with no atom moved.", "The crystal has an inversion, which with time reversal keeps every level twofold, so no band's spins are split.", "Coordinates of k are in the reciprocal axes of the conventional cell.", "The remaining notes are on the crystal's structure and ground state.", "The gap in r²SCAN is typically 20 to 30% too narrow, by our tests."], "structure": {"cell": {"a": 4.099, "b": 14.54, "c": 5.276, "beta": 91.96}, "sites": [["Sr", "4e", 0, 0.1693, 0.25], ["Sc", "4e", 0, 0.4271, 0.25], ["H", "4e", 0, 0.8792, 0.25], ["H", "8f", 0.0049, 0.3189, 0.0145], ["H", "8f", 0.2199, 0.4681, 0.5811]], "relaxed_in": "r²SCAN", "starting_structure": "a calculated one from the Alexandria database"}, "values": {"r²SCAN_gap_without_the_coupling_eV": 1.87, "r²SCAN_gap_with_the_coupling_eV": 1.86, "valence_top_at": "Γ", "conduction_bottom_at": "near k = (0.51, 0.01, 0.11)", "valence_spin_splitting_meV": 0, "valence_spin_splitting_coefficient_α_eV_Å": 0, "conduction_spin_splitting_meV": 0, "conduction_spin_splitting_coefficient_α_eV_Å": 0}, "ground_state": {"method": "r²SCAN", "program": "dft", "energy_above_hull_meV_per_atom": 26, "magnetic_order": "none"}, "notes_on_the_results": {"notes": ["Without the coupling, neither edge is a threefold level that lies clear of the other bands, so no split-off energy is given."]}, "run_times": {"this_property": ["r²SCAN+SOC single point with band energies (14 atoms, 72 k-points, with a search for the band edges over many further k-points): 8 s on 16 vCPUs (Intel Xeon)."]}}